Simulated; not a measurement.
{"formula": "BaYFeO4", "space_group": "Pnma", "property": "Bader charges", "method": {"name": "r²SCAN+U (U = 2.5 eV on Fe), with Bader's analysis of the density", "program": "our DFT code", "known_error": "In our tests on over 100 crystals, our DFT code's and VASP's mean charges of an element differed by 0.01 e in the median, and by about 0.3 e at most, in perchlorates, where our DFT code's match a calculation with all the electrons."}, "notes": ["Sites are numbered by element in the order of the structure's list, and are given only where an element's atoms differ by 0.05 e or more.", "A Bader charge is not an oxidation state: in a salt it's usually smaller, and in an alloy it also counts how the atoms share the space.", "Our own script averages the atoms' charges, and gives any maximum of the density on a bond between two like atoms of a non-metal or metalloid to those atoms.", "The remaining notes are on the crystal's structure and ground state.", "In our tests on oxides, the gap in r²SCAN with a U missed measured ones by 0.5 eV on average, and was about as often too wide as too narrow.", "r²SCAN+U can choose the wrong magnetic order, or give one to a crystal that really has none."], "values": {"mean_charges_e": {"Ba": 1.56, "Y": 2.19, "Fe": 1.82, "O": -1.39}, "charges_of_unlike_sites_e": {"Fe1": 1.78, "Fe2": 1.87, "O1": -1.42, "O2": -1.32, "O3": -1.43, "O4": -1.37, "O5": -1.41}, "mean_basin_volumes_Å3": {"Ba": 22.3, "Y": 12.1, "Fe": 8.0, "O": 13.5}}, "structure": {"cell": {"a": 13.164, "b": 5.701, "c": 10.267}, "sites": [["Ba", "4c", 0.0856, 0.25, 0.1042], ["Ba", "4c", 0.2881, 0.25, 0.8264], ["Y", "4c", 0.0854, 0.25, 0.4856], ["Y", "4c", 0.3569, 0.25, 0.1903], ["Fe", "4c", 0.0309, 0.25, 0.7842], ["Fe", "4c", 0.3101, 0.25, 0.477], ["O", "4c", 0.2094, 0.25, 0.3177], ["O", "4c", 0.4126, 0.25, 0.6162], ["O", "8d", 0.0065, 0.0097, 0.6403], ["O", "8d", 0.1112, 0.0012, 0.8686], ["O", "8d", 0.2179, 0.0092, 0.5577]], "relaxed_in": "r²SCAN+U (U = 2.5 eV on Fe)", "starting_structure": "a measured one from the Crystallography Open Database"}, "ground_state": {"method": "r²SCAN+U", "program": "our DFT code", "energy_above_hull_meV_per_atom": 0, "magnetic_order": "ferrimagnetic"}, "run_times": {"this_property": ["Our DFT code, r²SCAN+U single point with Bader charges (56 atoms, 72 k-points, spin-polarised): 2.4 min on 16 vCPUs (AMD EPYC)."]}}